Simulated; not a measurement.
{"formula": "KHgIn3", "space_group": "I4mm", "property": "Bader charges", "method": {"name": "r²SCAN, with Bader's analysis of the density", "program": "our DFT code", "known_error": "In our tests on over 100 crystals, our DFT code's and VASP's mean charges of an element differed by 0.01 e in the median, and by about 0.3 e at most, in perchlorates, where our DFT code's match a calculation with all the electrons."}, "notes": ["Sites are numbered by element in the order of the structure's list, and are given only where an element's atoms differ by 0.05 e or more.", "A Bader charge is not an oxidation state: in a salt it's usually smaller, and in an alloy it also counts how the atoms share the space.", "Our own script averages the atoms' charges, and gives any maximum of the density on a bond between two like atoms of a non-metal or metalloid to those atoms.", "Electrons between the atoms, as in an electride, count as an atom's unless the density has a maximum there.", "The values leave out spin–orbit coupling."], "structure": {"cell": {"a": 4.773, "c": 12.835}, "sites": [["K", "2a", 0, 0, 0], ["Hg", "2a", 0, 0, 0.3969], ["In", "2a", 0, 0, 0.6159], ["In", "4b", 0, 0.5, 0.2573]], "relaxed_in": "r²SCAN", "starting_structure": "a calculated one from the Alexandria database"}, "values": {"mean_charges_e": {"K": 0.76, "Hg": -0.67, "In": -0.03}, "charges_of_unlike_sites_e": {"In1": -0.15, "In2": 0.03}, "mean_basin_volumes_Å3": {"K": 21.8, "Hg": 33.7, "In": 30.2}}, "ground_state": {"method": "r²SCAN", "program": "our DFT code", "energy_above_hull_meV_per_atom": 15, "magnetic_order": "none"}, "run_times": {"this_property": ["Our DFT code, r²SCAN single point with Bader charges (5 atoms, 800 k-points): 26 s on 4 vCPUs (Intel Xeon)."]}}